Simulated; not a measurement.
{"formula": "CoPd4Zn5", "space_group": "P4/mmm", "property": "magnetic ground state among collinear orders", "method": {"name": "r²SCAN", "program": "dft", "known_error": "On metals of V to Ni other than oxides and halides in our tests, it told rightly whether a magnet has a net moment or is an antiferromagnet in 82 of 96, made strong magnets' net moments 14% too large on average, and gave moments to 13 of 22 that have no magnetic order. Its competing phases and elements may have used any of our builds. Put on one zero, their energies agreed within 0.13 meV per atom in nine of ten, but about one magnetic run in fifty ended in another state."}, "notes": ["The moments are spins alone, and a site's is that within a sphere whose radius is about 0.4 of its atom's shortest bond.", "r²SCAN puts the magnetic metals Cr, Fe and Co too low in energy beside many of their compounds, so one that has been made can seem unstable, most of all where that element is among its competing phases.", "Plain r²SCAN's moments in the antiferromagnetic metals that we tested were about right where the measured ones are large, but 1 to 2 μB too high where those are about 2 μB or less. Plain r²SCAN also gives moments, small or large, to many metals that have no magnetic order."], "caution": "Some of these results are doubtful; see the notes after them.", "values": {"magnetic_order": "antiferromagnetic", "kind_of_order_is_decided_in_this_method": true, "net_moment_μB_per_formula_unit": 0.0, "site_moments_μB": {"Co": [1.49, -1.49]}, "list_of_orders": [{"order": "the ground state's order (spins opposed in all of the Co–Co pairs at 3.00 Å, none at 4.25 Å and all at 14.98 Å)", "energy_meV_per_magnetic_atom": -93}, {"order": "spins opposed in all of the Co–Co pairs at 3.00 Å, none at 4.25 Å and none at 14.98 Å", "energy_meV_per_magnetic_atom": -86}, {"order": "spins opposed in half of the Co–Co pairs at 3.00 Å, all at 4.25 Å and none at 14.98 Å", "energy_meV_per_magnetic_atom": -83}, {"order": "spins opposed in half of the Co–Co pairs at 3.00 Å, all at 4.25 Å and all at 14.98 Å", "energy_meV_per_magnetic_atom": -82}, {"order": "parallel spins", "energy_meV_per_magnetic_atom": 0}]}, "structure": {"cell": {"a": 2.999, "c": 15.041}, "sites": [["Co", "1a", 0, 0, 0], ["Pd", "2g", 0, 0, 0.1942], ["Pd", "2g", 0, 0, 0.3982], ["Zn", "1d", 0.5, 0.5, 0.5], ["Zn", "2h", 0.5, 0.5, 0.0891], ["Zn", "2h", 0.5, 0.5, 0.2948]], "relaxed_in": "r²SCAN", "starting_structure": "a calculated one from the Alexandria database"}, "ground_state": {"method": "r²SCAN", "program": "dft", "energy_above_hull_meV_per_atom": 34}, "notes_on_the_results": {"notes": ["By their coarse meshes of k-points, the list's energies can be several meV off.", "Spins are opposed in all of the Co–Co pairs at 3.00 Å and in none at 4.24 Å. The spins form alternating (111) layers, 2.1 Å apart.", "This is the lowest state found from eight collinear starts. The list's distances and energies, per Co, are from rougher runs with fewer k-points, on the structure relaxed from parallel spins. With the two compared states relaxed and with the full k-points, this state lies 114 meV per Co below parallel spins. The list leaves out further states, from −41 up."]}}